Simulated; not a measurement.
{"formula": "CsBi2", "space_group": "Fd-3m", "property": "sound speeds, the Debye temperature, and rough estimates of the thermal conductivity", "method": {"name": "Christoffel's equation for sound, starting from the crystal as relaxed in BLYP", "program": "dft", "run_in": "BLYP", "by_quantity": ["Debye temperature, longitudinal speed of sound, transverse speed of sound: BLYP, from the elastic constants"], "in_general": "The elastic constants, from strained cells in the ground state's own method, give the speeds and the Debye temperature. Cahill's model gives the conductivity of a glass, and Slack's formula a rough one for the crystal, with no scattering calculated and the anharmonicity guessed from Poisson's ratio. In our test on 51 measured crystals, with r²SCAN's elastic constants, Slack's was typically off by a factor of 2.6, either way. The ground state's own program gives the stresses. Our own scripts fit the elastic constants to them, and apply the published formulas."}, "values": {"longitudinal_sound_speed_of_a_polycrystal_in_km/s": 2.09, "shear_sound_speed_of_a_polycrystal_in_km/s": 1.0, "Debye_mean_of_the_sound_speeds_in_km/s": 1.12, "highest_sound_speed_in_any_direction_in_km/s": 2.13, "lowest_sound_speed_in_any_direction_in_km/s": 0.96, "acoustic_impedance_of_a_polycrystal_in_MRayl": 14.6, "Debye_temperature_from_the_elastic_constants_in_K": 95, "least_lattice_thermal_conductivity_at_300_K_by_Cahill's_model_in_W/(m_K)": 0.18, "lattice_thermal_conductivity_at_300_K_by_Slack's_formula_in_W/(m_K)": null}, "structure": {"origin_choice": 2, "cell": {"a": 10.144}, "sites": [["Cs", "8a", 0.125, 0.125, 0.125], ["Bi", "16d", 0.5, 0.5, 0.5]], "relaxed_in": "BLYP", "starting_structure": "a calculated one from the Materials Project"}, "notes_on_the_results": {"notes": ["Sound, from the elastic constants by the DFT code's BLYP: in a polycrystal 2.09 km/s lengthwise and 1.00 in shear, from a bulk modulus of 21.2 GPa, a shear modulus of 7.0 GPa and a density of 7.01 g/cm³. Its acoustic impedance is 14.6 MRayl.", "The three waves' speeds in km/s are 2.13, 0.96 and 0.96 along a. Over all directions they range from 0.96 to 2.13.", "Debye temperature: 95 K, from a mean speed of 1.12 km/s, which is over the single crystal's directions and weights the slowest waves most.", "Cahill's model gives 0.18 W/(m K) at 300 K for the conductivity that its lattice would have as a glass, which is roughly the least that it could have.", "In BLYP it is a metal, whose electrons carry and scatter heat, so Slack's estimate is left out."]}, "run_times": {"this_calculation": ["BLYP relaxation in a fixed cell for the elastic constants, 2 runs (6 atoms, 10×10×10 k-mesh, 3 steps): 13 to 17 s each on 16 vCPUs (AMD EPYC)."]}}